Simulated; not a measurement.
{"what": "the O 1s and S 2p XPS lines at a defect", "defect": "a dangling bond on O, backed by two Al", "place": "1.2 Å into the amorphous Al₂O₃ from interface 1, monolayer MoS₂ under amorphous Al₂O₃", "stack": "amorphous Al₂O₃ on monolayer MoS₂", "series": ["XPS lines: the dangling bonds of one stack, in a stack of amorphous Al₂O₃ on monolayer MoS₂"], "model": "The clean cell has 210 atoms and is 12.7 × 11.0 Å in the plane. It repeats 6 Å of monolayer MoS₂ and 13 Å of amorphous Al₂O₃, with no vacuum. The periodic stack alternates unstrained monolayer MoS₂ with amorphous Al₂O₃, whose outermost O atoms are 11 Å apart, across van der Waals gaps. The oxide's faces have 2.9 hydroxyl groups per nm². The oxide was melted and quenched alone, between flat walls, on the learned potential NEP89, and then annealed on the learned potential PET-MAD, while a restraint kept the film from polarising along the normal. This one was chosen from 8 that r²SCAN+rVV10 relaxed, by their energies, gaps, built-in fields and odd coordinations. r²SCAN+rVV10 aged it by keeping whichever of 168 local disturbances lowered it, and relaxed its atoms and its period. It is one model of many possible local structures. The disorder of so small a cell leaves a built-in field of about 0.4 V/nm in the film, in HSE06, which shifts its levels with depth.", "method": "XPS binding energies by ΔSCF in VASP 6.6.1, with plane waves to 420 eV and PAW potentials, in the screened hybrid HSE06, the meta-GGA r²SCAN and the GGA PBEsol, each self-consistent. A binding energy is the total energy with one core electron taken from one atom, less the ground state's, with the atoms held. The valence electrons relax about the hole. The hole is spherical and has no spin, and the other core electrons are frozen, so there are no multiplets, spin–orbit splittings, satellites or widths. The structures were relaxed beforehand in our DFT code's HSE06 with D3(BJ). The runs have the one k-point (¼, ¼, ¼). The electron leaves the cell, and the hole's periodic images are removed by this study's own solution of Komsa and Pasquarello's model, with the layers' calculated optical permittivities. That leaves a lone hole at its nearest interface, with the thick layer on each side going on for ever, and with any layer of under 8.5 Å between them as it is. No layer has free carriers. That model has 0.9 Å of vacuum on each side of the monolayer, which best fitted the calculated potential about holes in such stacks. The defect has the lowest form that a search found near its site, from starts that were built by rule or proposed by learned potentials. It's named as it was built, and its bonds show what it became. Only a few of the added and near atoms have a hole. Most near ones were picked for a bond to an added atom or for the largest change of their potential in our DFT code, so they aren't typical. Each charge has the spin that a search for lower electronic states found in our DFT code, and keeps it with the hole. Of the charges that stayed at the defect, those given are up to three that HSE06 has lowest as the Fermi level crosses the gap of monolayer MoS₂, with the one at its top, and the neutral one of a bare O vacancy. None under −4 was tried, and those over +4 only for some impurities and added protons. The defect's own images are removed by that model too, with static permittivities, and its cell is lined up with the clean stack at the far atoms. The PAW files are Al_GW, H, Mo_sv, O and S_GW. VASP's warning from BRMIX comes once, as a charged cell's run starts from neutral atoms' densities, and is harmless there. Where mixing didn't settle, a run went on by direct minimisation, and any error from FEXCP is that first try's.", "known_errors": "Against measurements, this study's HSE06 values (r²SCAN's at metals) were off on average by 0.32 eV (28.4%) in 55 shifts of atoms at interfaces or defects (with the right sign in 50 of the 51 of 0.3 eV or more), 0.33 eV (12.1%) in 16 shifts between layers (with the right sign in 16 of the 16 of 0.3 eV or more) and 0.42 eV (42% of a typical shift of 1 eV) in 38 lines counted from another element's or from a metal's Fermi level. Our marks are 25% with nine right signs in ten for each of the first two groups, and 0.5 eV for the third. By those, the first misses. Without GeO₂'s values, whose miss led us to change Ge's PAW file, the first group was 0.29 eV (26.6%) off, and the first misses. 49 more measured values have no calculated one. A measured peak's assignment to a bonding is itself often inferred, and some were measured on another shell, as Ga's and Ge's 3d. Of the shifts in the first two groups, O's 12 were 0.50 eV (32.1%) off. As a test of the frozen core, HSE06's shifts between gas molecules were set against all-electron ΔSCF in PySCF: O 1s was, on average over 15 shifts, 0.02 eV (1%) off; S 2p was, on average over 2 shifts, 0.52 eV (7%) too large. In r²SCAN, a cell of twice the area moved six shifts in three clean stacks by up to 0.04 eV (4% of a shift of 1 eV), and a 4 × 4 mesh of k-points by up to 0.01. A shift between two layers includes this model's interface dipole. Its error can only be judged from the band offsets, which have the functional's own error too. In our DFT code's HSE06 its barrier for holes from MoS₂ into amorphous Al₂O₃, as a mean over its interfaces, is 2.48 eV (75%) under one laboratory's measurement, which was probably on sapphire. Over this study's defects the size checks average 0.02, 0.03 and 0.07 eV at charges 0, ±1 and ±2 (about 9, 3 and 6% of the initial-state changes), though far-reaching forms have none. At ±3 and ±4, where few have one, the correction for the defect's images averages 0.4 eV (25%). No higher charge has one, so those are the least sure. ", "notes": ["With the defect in charge +1, the defect has rebonded, and left the site at which it was built; the whole sheet has slid along the film, as only so small a cell allows; the O has bonded to an atom of the sheet, so it's no dangling bond there; O191 lies 1.3 Å from its own site in the clean stack; S7 lies 1.6 Å from its own site in the clean stack.", "With the defect in charge −1, 5 bonds beyond the defect's own atoms have formed or broken, so the changes include a rearrangement of the stack."], "conventions": "A shift is positive where the binding energy is higher, and counts from a layer's mean line in the clean stack: O 1s from that of the amorphous Al₂O₃ and S 2p from that of the monolayer MoS₂. A mean line is that of the layer's regular inner atoms, with their mean initial state and the mean screening of up to three of them. A shift's initial-state part is that of the core's Kohn–Sham level in the ground state, and its final-state part is the rest, which comes from how the hole is screened. Each binding energy is calculated as a difference from the same line in a gas, and put on an absolute scale by the measured O 1s at 539.9 eV in H₂O (as given in Huang, J. Chem. Theory Comput., 20, 7990, 2024) and S 2p₃/₂ at 170.2 eV in H₂S (as given in Jolly, Lawrence Berkeley Laboratory report LBL-2565, 1974). A shift uses no measured value. The valence edge of monolayer MoS₂ is the lone sheet's, at the layer's middle in the clean stack, in each functional's own bands, and a crystal's includes spin–orbit coupling. Its distance from this cell's last filled level is our DFT code's, with r²SCAN's for PBEsol. A measurement from the Fermi level is higher by that level's height over the edge. An IAO charge is an atom's charge in our DFT code's intrinsic atomic orbitals, in HSE06, without the hole. Atoms keep their numbers in the clean stack. A depth counts from the plane that divides two layers, which an interface's own atoms can lie on either side of. Interface 1 is monolayer MoS₂ under amorphous Al₂O₃. Interface 2 is monolayer MoS₂ over amorphous Al₂O₃. Added atoms follow the last. A change is an atom's binding energy with the defect, less its own in the clean stack. Places in Å count from the defect's centre, with z across the layers. A size check is what a cell of twice the area, relaxed again, would add to a line's initial-state part, going by the potential at that atom in our DFT code's HSE06. The values don't include it.", "mean_lines_of_the_clean_stack": [{"line": "S 2p", "layer": "monolayer MoS₂", "inner_atoms": 32, "of_which_a_hole_counts_in_the_mean": 1, "shift_eV": "the zero", "S 2p₃/₂ binding energy from the valence edge of monolayer MoS₂, eV": {"HSE06": 160.82, "r²SCAN": 161.0, "PBEsol": 161.31}, "standard_deviation_of_their_initial_state_shifts_in_PBEsol_eV": 0.05, "slope_of_the_layer's_initial_state_shifts_along_z_in_PBEsol_eV_per_nm": -0.02, "part of the line that is screening by the other layers, in the continuum model, eV": 0.18}, {"line": "O 1s", "layer": "amorphous Al₂O₃", "inner_atoms": 63, "of_which_a_hole_counts_in_the_mean": 3, "shift_eV": "the zero", "O 1s binding energy from the valence edge of monolayer MoS₂, eV": {"HSE06": 529.27, "r²SCAN": 529.65, "PBEsol": 529.88}, "standard_deviation_of_their_initial_state_shifts_in_PBEsol_eV": 0.46, "slope_of_the_layer's_initial_state_shifts_along_z_in_PBEsol_eV_per_nm": 0.35, "part of the line that is screening by the other layers, in the continuum model, eV": -0.05}], "the_same_atoms_in_the_clean_stack": [{"atom": "O191", "place": "1.2 Å into the amorphous Al₂O₃ from interface 1", "bonds_angstrom": {"H204": 1.013, "Al102": 1.808, "Al105": 1.821}, "bond_angles_degrees": [105, 106, 107], "iao_charge": -0.82, "O 1s shift, eV": {"HSE06": 0.71, "r²SCAN": 0.68, "PBEsol": 0.63}, "parts_of_PBEsol's_shift_eV": {"initial_state": 0.54, "final_state": 0.09}}, {"atom": "S7", "place": "1.5 Å into the monolayer MoS₂ from interface 1", "bonds_angstrom": {"Mo6": 2.383, "Mo17": 2.383, "Mo20": 2.387}, "bond_angles_degrees": [83, 83, 83], "iao_charge": -0.15, "S 2p shift, eV": {"HSE06": 0.01, "r²SCAN": 0.01, "PBEsol": 0.01}, "parts_of_PBEsol's_shift_eV": {"initial_state": -0.03, "final_state": 0.04}}, {"atom": "O121", "place": "1.6 Å into the amorphous Al₂O₃ from interface 1", "bonds_angstrom": {"Al97": 1.75, "Al51": 1.766}, "bond_angles_degrees": [118], "iao_charge": -0.94, "O 1s shift, eV": {"HSE06": -1.01, "r²SCAN": -1.0, "PBEsol": -0.93}, "parts_of_PBEsol's_shift_eV": {"initial_state": -0.63, "final_state": -0.3}}], "with_the_defect": [{"charge": "+1", "net_spin_moment_mu_B": 0, "Fermi levels at which our DFT code's HSE06 has it lowest of the charges that stayed at the defect, in eV over the valence edge of monolayer MoS₂ where that layer comes nearest, in a gap of 2.12 eV": [0.0, 0.77], "place": "0.1 Å into the amorphous Al₂O₃ from interface 1", "new_bonds_angstrom": {"S7–O191": 1.51}, "broken_bonds_angstrom": {"Al99–O137": 2.97, "Al102–O191": 3.31}, "atoms_with_a_hole": [{"atom": "O191", "which": "0.0 Å from the defect's centre", "place": "0.1 Å into the amorphous Al₂O₃ from interface 1", "bonds_angstrom": {"S7": 1.514, "Al105": 1.943}, "bond_angles_degrees": [146], "iao_charge": -0.79, "O 1s shift, eV": {"HSE06": 1.12, "r²SCAN": 1.12, "PBEsol": 1.05}, "parts_of_PBEsol's_shift_eV": {"initial_state": 2.29, "final_state": -1.24}, "change_eV": {"HSE06": 0.42, "r²SCAN": 0.44, "PBEsol": 0.42}, "parts_of_PBEsol's_change_eV": {"initial_state": 1.76, "final_state": -1.34}}, {"atom": "S7", "which": "1.5 Å from the defect's centre", "place": "1.4 Å into the monolayer MoS₂ from interface 1", "bonds_angstrom": {"O191": 1.514, "Mo20": 2.359, "Mo17": 2.389, "Mo6": 2.401}, "iao_charge": 0.66, "S 2p shift, eV": {"HSE06": 2.87, "r²SCAN": 2.8, "PBEsol": 2.61}, "parts_of_PBEsol's_shift_eV": {"initial_state": 2.4, "final_state": 0.21}, "change_eV": {"HSE06": 2.86, "r²SCAN": 2.79, "PBEsol": 2.6}, "parts_of_PBEsol's_change_eV": {"initial_state": 2.42, "final_state": 0.18}}, {"atom": "O121", "which": "3.5 Å from the defect's centre", "place": "1.7 Å into the amorphous Al₂O₃ from interface 1", "bonds_angstrom": {"Al97": 1.734, "Al51": 1.756}, "bond_angles_degrees": [116], "iao_charge": -0.96, "O 1s shift, eV": {"HSE06": -1.13, "r²SCAN": -1.12, "PBEsol": -1.07}, "parts_of_PBEsol's_shift_eV": {"initial_state": -0.61, "final_state": -0.46}, "change_eV": {"HSE06": -0.13, "r²SCAN": -0.12, "PBEsol": -0.14}, "parts_of_PBEsol's_change_eV": {"initial_state": 0.02, "final_state": -0.16}}], "near_atoms_angstrom": {"O191": [0.0, 0.0, 0.0], "S7": [-0.08, -0.26, -1.49], "Al105": [-0.11, -0.78, 1.78], "O193": [0.87, -2.18, 1.11], "H206": [1.72, -1.82, 0.83], "O137": [-0.53, 0.84, 2.47], "O168": [-1.85, -1.35, 1.62], "S21": [1.49, 2.45, -1.45], "Al102": [0.65, 2.2, 2.39], "S10": [-1.71, 2.46, -1.45], "Mo20": [-0.11, 1.57, -2.98], "S18": [3.09, -0.32, -1.45], "O136": [-2.85, 1.58, 1.12], "Al64": [-2.94, 0.06, 1.89], "O121": [3.13, 0.03, 1.61], "Mo17": [1.51, -1.26, -2.96], "O183": [0.88, -0.93, 3.33]}, "PBEsol's initial-state changes of the near atoms' lines, with no hole, eV": {"O191 1s": 1.76, "S7 2p": 2.42, "Al105 2p": 0.74, "O193 1s": 0.52, "O137 1s": 0.55, "O168 1s": 0.31, "S21 2p": 0.25, "Al102 2p": 0.45, "S10 2p": 0.25, "Mo20 3d": 0.18, "S18 2p": 0.23, "O136 1s": 0.32, "Al64 2p": 0.48, "O121 1s": 0.02, "Mo17 3d": 0.24, "O183 1s": 0.31}}, {"charge": "−1", "net_spin_moment_mu_B": 0, "Fermi levels at which our DFT code's HSE06 has it lowest of the charges that stayed at the defect, in eV over the valence edge of monolayer MoS₂ where that layer comes nearest, in a gap of 2.12 eV": [0.77, 2.12], "place": "1.1 Å into the amorphous Al₂O₃ from interface 1", "new_bonds_angstrom": {"Al49–O129": 2.06, "Al64–O137": 1.94}, "broken_bonds_angstrom": {"Al52–O163": 2.86, "Al102–O137": 2.58, "Al105–O137": 2.4}, "atoms_with_a_hole": [{"atom": "O191", "which": "0.0 Å from the defect's centre", "place": "1.1 Å into the amorphous Al₂O₃ from interface 1", "bonds_angstrom": {"Al105": 1.705, "Al102": 1.723}, "bond_angles_degrees": [116], "iao_charge": -0.97, "O 1s shift, eV": {"HSE06": -2.18, "r²SCAN": -2.16, "PBEsol": -2.05}, "parts_of_PBEsol's_shift_eV": {"initial_state": -1.6, "final_state": -0.45}, "change_eV": {"HSE06": -2.88, "r²SCAN": -2.84, "PBEsol": -2.68}, "parts_of_PBEsol's_change_eV": {"initial_state": -2.14, "final_state": -0.54}, "size_check_eV": -0.14}, {"atom": "S7", "which": "3.1 Å from the defect's centre", "place": "1.5 Å into the monolayer MoS₂ from interface 1", "bonds_angstrom": {"Mo6": 2.389, "Mo20": 2.391, "Mo17": 2.392}, "bond_angles_degrees": [83, 83, 83], "iao_charge": -0.12, "S 2p shift, eV": {"HSE06": -0.29, "r²SCAN": -0.29, "PBEsol": -0.27}, "parts_of_PBEsol's_shift_eV": {"initial_state": -0.3, "final_state": 0.03}, "change_eV": {"HSE06": -0.3, "r²SCAN": -0.3, "PBEsol": -0.29}, "parts_of_PBEsol's_change_eV": {"initial_state": -0.27, "final_state": -0.02}, "size_check_eV": -0.02}, {"atom": "O121", "which": "3.1 Å from the defect's centre", "place": "1.6 Å into the amorphous Al₂O₃ from interface 1", "bonds_angstrom": {"Al97": 1.723, "Al51": 1.736}, "bond_angles_degrees": [119], "iao_charge": -0.96, "O 1s shift, eV": {"HSE06": -2.02, "r²SCAN": -2.0, "PBEsol": -1.91}, "parts_of_PBEsol's_shift_eV": {"initial_state": -1.56, "final_state": -0.35}, "change_eV": {"HSE06": -1.01, "r²SCAN": -0.99, "PBEsol": -0.98}, "parts_of_PBEsol's_change_eV": {"initial_state": -0.93, "final_state": -0.05}, "size_check_eV": -0.04}], "near_atoms_angstrom": {"O191": [0.0, 0.0, 0.0], "Al105": [-0.47, -1.45, 0.77], "Al102": [0.28, 1.35, 1.04], "O137": [-1.75, 0.12, 2.05], "O183": [0.3, -1.55, 2.35], "O124": [-0.92, 2.65, 0.81], "O109": [1.91, 2.12, 0.78], "O193": [0.5, -2.93, 0.17], "H206": [1.42, -2.69, 0.0], "O178": [0.6, 1.07, 2.78], "O168": [-2.2, -2.07, 0.59], "S7": [1.52, -0.87, -2.55], "O121": [2.98, -0.7, 0.48], "S2": [-1.67, -0.86, -2.56], "S10": [-0.07, 1.9, -2.55], "Al108": [-0.47, -0.27, 3.3], "O136": [-3.33, 0.84, 0.07]}, "PBEsol's initial-state changes of the near atoms' lines, with no hole, eV": {"O191 1s": -2.14, "Al105 2p": -0.63, "Al102 2p": -0.84, "O137 1s": -0.76, "O183 1s": -0.32, "O124 1s": -0.42, "O109 1s": -0.28, "O193 1s": 0.22, "O178 1s": -0.37, "O168 1s": -0.34, "S7 2p": -0.27, "O121 1s": -0.93, "S2 2p": -0.27, "S10 2p": -0.23, "Al108 2p": -0.35, "O136 1s": -0.61}}], "agreement_of_the_functionals_on_the_changes": {"margin": 0.1, "all methods": {"on_each_atom's_sign": {"agree": 6, "disagree": 0}, "on_each_pair's_order": {"agree": 15, "disagree": 0}}, "r²SCAN against HSE06": {"on_each_atom's_sign": {"agree": 6, "disagree": 0}, "on_each_pair's_order": {"agree": 15, "disagree": 0}, "mean_difference": 0.00333, "mean_absolute_difference_as_percent_of_the_mean_size": 2.1, "mean_absolute_difference_in_changes_between_atoms_as_percent_of_their_mean_size": 1.9}, "PBEsol against HSE06": {"on_each_atom's_sign": {"agree": 6, "disagree": 0}, "on_each_pair's_order": {"agree": 15, "disagree": 0}, "mean_difference": -0.005, "mean_absolute_difference_as_percent_of_the_mean_size": 6.7, "mean_absolute_difference_in_changes_between_atoms_as_percent_of_their_mean_size": 7.3}}, "median minutes for one hole on 32 CPUs, with each functional starting from the last one's orbitals": {"PBEsol": 2.3, "r²SCAN": 3.3, "HSE06": 13.7}, "run_times": ["single points of the ground state in VASP, in PBEsol, then r²SCAN, then HSE06, 3 runs (209 to 210 atoms): 1,316 to 2,355 s each on 32 vCPUs (AMD EPYC, Intel Xeon).", "single points with a core hole in VASP, in PBEsol, then r²SCAN, then HSE06, 13 runs (209 to 210 atoms): 796 to 1,735 s each on 32 vCPUs (AMD EPYC, Intel Xeon)."]}